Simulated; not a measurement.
{"series": "Core levels after adsorption of ammonia and the methylamines on amorphous SiO₂ with 4.1 F per nm²", "what_changes": "the number of methyl groups", "about": "These values are gathered from the members' own records, and the series may have further members that aren't given here. A pair of members is compared in the methods that have both. The methods disagree on it if two put it in opposite orders, each by more than any stated margin, and it's otherwise too close to tell if one is within that margin. Signs are counted likewise. A percentage is null where the mean size is within the margin. Agreement between methods doesn't show that they're right.", "quantities": [{"quantity": "N 1s binding energy from the clean face's vacuum level, in eV", "methods_and_checks": ["Plane-wave PAW DFT in VASP 6.6.1, as the difference of total energies with and without a core hole, corrected on a surface for the hole's periodic images. Each functional takes the same structure, which r²SCAN+rVV10 in our DFT code relaxed, mostly from a learned potential's proposal. Each element's binding energies are tied to one measured line, so the functionals' agreement on their size shows little, and it's their changes between members that test them. The runs have a frozen core, and on our test molecules r²SCAN's 2p shifts of Al, Si, P and S were on average 6 to 7% larger than all-electron PySCF's, by up to 0.6 eV, and some metals' were off by as large a share or more. A small shift whose initial- and final-state parts nearly cancel can be off by a larger one. A member with unlike atoms of an element gives the sort that its note names. Unless the quantity names an element, that atom can be of another element from one member to the next, as the one that binds comes first. Outside metals each face has its own zero, its vacuum level, so a change of binding energy between faces includes that of their potentials, and spectra wouldn't show it as it stands. Members can differ in their site and coverage, and their own records have the known errors."], "members": [{"member": "NH3", "note": "1s of N in NH3, bonded to 3 H, and to Si of the surface; its sort is unchecked against measurements", "r²SCAN": 407.39, "HSE06": 407.42, "PBEsol": 407.31}, {"member": "HNMe2", "note": "1s of N in HNMe2, bonded to H and 2 C, and to Si of the surface; its sort is unchecked against measurements", "r²SCAN": 406.94, "HSE06": 407.03, "PBEsol": 407.01}, {"member": "NMe3", "note": "1s of N in NMe3, bonded to 3 C, and to Si of the surface; its sort is unchecked against measurements", "r²SCAN": 406.71, "HSE06": 406.82, "PBEsol": 406.84}], "agreement": {"margin": 0.1, "all methods": {"on_each_member's_sign": {"agree": 3, "disagree": 0}, "on_each_pair's_order": {"agree": 3, "disagree": 0}}, "HSE06 against r²SCAN": {"on_each_member's_sign": {"agree": 3, "disagree": 0}, "on_each_pair's_order": {"agree": 3, "disagree": 0}, "mean_difference": 0.0767, "mean_absolute_difference_as_percent_of_the_mean_size": 0.0, "mean_absolute_difference_in_changes_between_members_as_percent_of_their_mean_size": 11.8}, "PBEsol against r²SCAN": {"on_each_member's_sign": {"agree": 3, "disagree": 0}, "on_each_pair's_order": {"agree": 3, "disagree": 0}, "mean_difference": 0.04, "mean_absolute_difference_as_percent_of_the_mean_size": 0.0, "mean_absolute_difference_in_changes_between_members_as_percent_of_their_mean_size": 30.9}}}, {"quantity": "shift of the named atom's line from the free molecule's, in eV", "methods_and_checks": ["Plane-wave PAW DFT in VASP 6.6.1, as the difference of total energies with and without a core hole, corrected on a surface for the hole's periodic images. Each functional takes the same structure, which r²SCAN+rVV10 in our DFT code relaxed, mostly from a learned potential's proposal. Each element's binding energies are tied to one measured line, so the functionals' agreement on their size shows little, and it's their changes between members that test them. The runs have a frozen core, and on our test molecules r²SCAN's 2p shifts of Al, Si, P and S were on average 6 to 7% larger than all-electron PySCF's, by up to 0.6 eV, and some metals' were off by as large a share or more. A small shift whose initial- and final-state parts nearly cancel can be off by a larger one. A member with unlike atoms of an element gives the sort that its note names. Unless the quantity names an element, that atom can be of another element from one member to the next, as the one that binds comes first. Outside metals each face has its own zero, its vacuum level, so a change of binding energy between faces includes that of their potentials, and spectra wouldn't show it as it stands. Members can differ in their site and coverage, and their own records have the known errors."], "members": [{"member": "NH3", "note": "1s of N in NH3, bonded to 3 H, and to Si of the surface; counted from free NH3's N bonded to 3 H; its sort is unchecked against measurements", "r²SCAN": 1.87, "HSE06": 1.9, "PBEsol": 1.79}, {"member": "HNMe2", "note": "1s of N in HNMe2, bonded to H and 2 C, and to Si of the surface; counted from free HNMe2's N bonded to H and 2 C; its sort is unchecked against measurements", "r²SCAN": 2.08, "HSE06": 2.15, "PBEsol": 2.04}, {"member": "NMe3", "note": "1s of N in NMe3, bonded to 3 C, and to Si of the surface; counted from free NMe3's N bonded to 3 C; its sort is unchecked against measurements", "r²SCAN": 1.96, "HSE06": 2.04, "PBEsol": 1.92}], "agreement": {"margin": 0.1, "all methods": {"on_each_member's_sign": {"agree": 3, "disagree": 0}, "on_each_pair's_order": {"agree": 2, "disagree": 0, "too_close_to_tell": 1}}, "HSE06 against r²SCAN": {"on_each_member's_sign": {"agree": 3, "disagree": 0}, "on_each_pair's_order": {"agree": 2, "disagree": 0, "too_close_to_tell": 1}, "mean_difference": 0.06, "mean_absolute_difference_as_percent_of_the_mean_size": 3.0, "mean_absolute_difference_in_changes_between_members_as_percent_of_their_mean_size": 23.8}, "PBEsol against r²SCAN": {"on_each_member's_sign": {"agree": 3, "disagree": 0}, "on_each_pair's_order": {"agree": 2, "disagree": 0, "too_close_to_tell": 1}, "mean_difference": -0.0533, "mean_absolute_difference_as_percent_of_the_mean_size": 2.7, "mean_absolute_difference_in_changes_between_members_as_percent_of_their_mean_size": 19.0}}}, {"quantity": "shift from the substrate's own line, of a surface atom that the species has changed, in eV", "methods_and_checks": ["Plane-wave PAW DFT in VASP 6.6.1, as the difference of total energies with and without a core hole, corrected on a surface for the hole's periodic images. Each functional takes the same structure, which r²SCAN+rVV10 in our DFT code relaxed, mostly from a learned potential's proposal. Each element's binding energies are tied to one measured line, so the functionals' agreement on their size shows little, and it's their changes between members that test them. The runs have a frozen core, and on our test molecules r²SCAN's 2p shifts of Al, Si, P and S were on average 6 to 7% larger than all-electron PySCF's, by up to 0.6 eV, and some metals' were off by as large a share or more. A small shift whose initial- and final-state parts nearly cancel can be off by a larger one. A member with unlike atoms of an element gives the sort that its note names. Unless the quantity names an element, that atom can be of another element from one member to the next, as the one that binds comes first. Outside metals each face has its own zero, its vacuum level, so a change of binding energy between faces includes that of their potentials, and spectra wouldn't show it as it stands. Members can differ in their site and coverage, and their own records have the known errors."], "members": [{"member": "NH3", "note": "2p3/2 of surface Si bonded to F and 3 O, and to N of the species; its sort is unchecked against measurements", "r²SCAN": 0.17, "HSE06": 0.18, "PBEsol": 0.13}, {"member": "HNMe2", "note": "2p3/2 of surface Si bonded to 4 O, and to N of the species; its sort is unchecked against measurements", "r²SCAN": -0.04, "HSE06": -0.03, "PBEsol": -0.04}, {"member": "NMe3", "note": "2p3/2 of surface Si bonded to F and 3 O, and to N of the species; its sort is unchecked against measurements", "r²SCAN": 0.11, "HSE06": 0.14, "PBEsol": 0.08}], "agreement": {"margin": 0.1, "all methods": {"on_each_member's_sign": {"agree": 1, "disagree": 0, "too_close_to_tell": 2}, "on_each_pair's_order": {"agree": 2, "disagree": 0, "too_close_to_tell": 1}}, "HSE06 against r²SCAN": {"on_each_member's_sign": {"agree": 2, "disagree": 0, "too_close_to_tell": 1}, "on_each_pair's_order": {"agree": 2, "disagree": 0, "too_close_to_tell": 1}, "mean_difference": 0.0167, "mean_absolute_difference_as_percent_of_the_mean_size": 15.6, "mean_absolute_difference_in_changes_between_members_as_percent_of_their_mean_size": 9.5}, "PBEsol against r²SCAN": {"on_each_member's_sign": {"agree": 1, "disagree": 0, "too_close_to_tell": 2}, "on_each_pair's_order": {"agree": 2, "disagree": 0, "too_close_to_tell": 1}, "mean_difference": -0.0233, "mean_absolute_difference_as_percent_of_the_mean_size": 21.9, "mean_absolute_difference_in_changes_between_members_as_percent_of_their_mean_size": 19.0}}}, {"quantity": "C 1s binding energy from the clean face's vacuum level, in eV", "methods_and_checks": ["Plane-wave PAW DFT in VASP 6.6.1, as the difference of total energies with and without a core hole, corrected on a surface for the hole's periodic images. Each functional takes the same structure, which r²SCAN+rVV10 in our DFT code relaxed, mostly from a learned potential's proposal. Each element's binding energies are tied to one measured line, so the functionals' agreement on their size shows little, and it's their changes between members that test them. The runs have a frozen core, and on our test molecules r²SCAN's 2p shifts of Al, Si, P and S were on average 6 to 7% larger than all-electron PySCF's, by up to 0.6 eV, and some metals' were off by as large a share or more. A small shift whose initial- and final-state parts nearly cancel can be off by a larger one. A member with unlike atoms of an element gives the sort that its note names. Unless the quantity names an element, that atom can be of another element from one member to the next, as the one that binds comes first. Outside metals each face has its own zero, its vacuum level, so a change of binding energy between faces includes that of their potentials, and spectra wouldn't show it as it stands. Members can differ in their site and coverage, and their own records have the known errors."], "members": [{"member": "HNMe2", "note": "1s of C in HNMe2, bonded to 3 H and N; its sort is unchecked against measurements", "r²SCAN": 292.33, "HSE06": 292.38, "PBEsol": 292.28}, {"member": "NMe3", "note": "1s of C in NMe3, bonded to 3 H and N; its sort is unchecked against measurements", "r²SCAN": 292.3, "HSE06": 292.34, "PBEsol": 292.25}], "agreement": {"margin": 0.1, "all methods": {"on_each_member's_sign": {"agree": 2, "disagree": 0}, "on_each_pair's_order": {"agree": 0, "disagree": 0, "too_close_to_tell": 1}}, "HSE06 against r²SCAN": {"on_each_member's_sign": {"agree": 2, "disagree": 0}, "on_each_pair's_order": {"agree": 0, "disagree": 0, "too_close_to_tell": 1}, "mean_difference": 0.045, "mean_absolute_difference_as_percent_of_the_mean_size": 0.0, "mean_absolute_difference_in_changes_between_members_as_percent_of_their_mean_size": null}, "PBEsol against r²SCAN": {"on_each_member's_sign": {"agree": 2, "disagree": 0}, "on_each_pair's_order": {"agree": 0, "disagree": 0, "too_close_to_tell": 1}, "mean_difference": -0.05, "mean_absolute_difference_as_percent_of_the_mean_size": 0.0, "mean_absolute_difference_in_changes_between_members_as_percent_of_their_mean_size": null}}}]}